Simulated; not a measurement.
{"formula": "Nb3Ru4Al", "space_group": "P4/mmm", "property": "Mössbauer parameters", "of": {"nucleus": "99Ru"}, "method": {"name": "r²SCAN", "program": "dft", "known_error": "In our tests its isomer shifts missed 11 measured ones by 0.06 mm/s on average, of a range of 1.9."}, "notes": ["The parameters are for atoms at rest. Velocities are for the γ ray of 89.4 keV. The coupling is eQVzz, for the excited level's tabulated quadrupole moment Q of +231 mb (Stone, IAEA, INDC(NDS)-0833, 2021). A site's number counts its element's sites in the structure's order.", "The hyperfine field rests on the calculated magnetic order, leaves out its orbital and dipolar parts, which can be as large, and isn't given as a value. In our tests on two oxides, with parallel spins, it was 0.9 and 2.9 times the measured one.", "The isomer shift is against Ru metal, from the density at the nucleus by a straight line that is fitted to the measured shifts of 11 sites. Four of those are complex ions, which we calculated in salts of our own choice. We haven't compared this nucleus's calculated couplings with measured ones.", "The gradients are those of the magnetic state, whose order, uneven filling of the orbitals or slight distortion can give a site a gradient or an asymmetry that the structure's symmetry forbids."], "caution": "The crystal's structure or ground state is in some doubt; see the notes after the results.", "values": {"sites": {"Ru1": {"isomer_shift_mm_per_s": 0.03, "quadrupole_coupling_mm_per_s": -0.11, "Vzz_1e21_V_per_m2": -1.44, "asymmetry": 0, "Vzz_axis": "along c", "contact_hyperfine_field_T": null}, "Ru2": {"isomer_shift_mm_per_s": -0.2, "quadrupole_coupling_mm_per_s": -0.27, "Vzz_1e21_V_per_m2": -3.49, "asymmetry": 0, "Vzz_axis": "along c", "contact_hyperfine_field_T": null}}, "mean_isomer_shift_mm_per_s": -0.09}, "structure": {"cell": {"a": 3.086, "c": 12.798}, "sites": [["Nb", "1a", 0, 0, 0], ["Nb", "2g", 0, 0, 0.261], ["Ru", "2h", 0.5, 0.5, 0.1393], ["Ru", "2h", 0.5, 0.5, 0.3827], ["Al", "1b", 0, 0, 0.5]], "relaxed_in": "r²SCAN", "starting_structure": "a calculated one from the Alexandria database"}, "ground_state": {"method": "r²SCAN", "program": "dft", "energy_above_hull_meV_per_atom": 87, "magnetic_order": "ferromagnetic", "kind_of_order_is_decided_in_this_method": false}, "notes_on_the_results": {"notes": ["At Ru1, a coarser mesh of k-points changes the quadrupole coupling by 0.01 mm/s.", "At Ru1 the calculation gives a contact hyperfine field of −3.2 T, counted as positive along the crystal's net spin moment.", "At Ru2 the calculation gives a contact hyperfine field of +5.5 T, counted as positive along the crystal's net spin moment.", "By Löwdin's projections, Ru1's d orbitals hold 7.29 electrons, and dxy + dx²−y² − (dxz + dyz)/2 − dz² is −0.05, with z along the axis of Vzz; Ru2's d orbitals hold 7.44 electrons, and dxy + dx²−y² − (dxz + dyz)/2 − dz² is −0.05, with z along the axis of Vzz. These counts move charge from anions to cations, so they compare only between sites with like neighbours, and to about 0.03 electron. A positive imbalance makes Vzz more positive, but uneven p orbitals, which aren't counted, often outweigh it.", "The remaining notes are on the crystal's structure and ground state.", "The magnetic order is undecided, since the lowest states are too close to rank with confidence. DFT often gives a metal weak moments that the real one lacks, so this one's may not be real."]}, "run_times": {"this_property": ["r²SCAN single point with electric field gradients, 2 runs (8 atoms, spin-polarised): 32 s (1,536 k-points) and 41 s (3,200 k-points) on 16 vCPUs.", "r²SCAN single point (8 atoms, 784 k-points, spin-polarised): 57 s on 4 vCPUs (AMD EPYC).", "Together these used 23 vCPU-minutes."]}}